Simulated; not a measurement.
{"formula": "Y3Pd", "space_group": "Cmcm", "property": "relaxed structure and formation energy", "method": {"name": "r²SCAN", "program": "dft", "known_error": "On alloys and other crystals with few anions or none in our tests, it missed measured formation enthalpies by 0.05 eV per atom and volumes by 1.5% on average. Its competing phases and elements may have used any of our builds. Put on one zero, their energies agreed within 0.13 meV per atom in nine of ten, but about one magnetic run in fifty ended in another state."}, "notes": ["A learned potential took the relaxation's first steps, and DFT finished it. No distortion of lower symmetry was looked for, except any that an order of spins or orbitals brings, so the crystal may be unstable against one.", "The hull is built from a list of measured and predicted phases of these elements, in the same method. Most of those were relaxed by a learned potential and then loosely by DFT, which in a few left the potential's cell as it was.", "In our tests the cohesive energies of 22 transition metals missed by 0.4 eV per atom on average, and a compound carries its elements' errors in proportion.", "The states at the Fermi level are averaged over about 0.1 eV.", "A label such as Y1 counts that element's sites, in the structure's order.", "The formation energy is relative to hcp Y (ferromagnetic in r²SCAN, unlike the real metal; the moments lower that metal by about 40 meV per Y atom) and fcc Pd (ferromagnetic in r²SCAN, unlike the real metal; the moments lower that metal by about 10 meV per Pd atom).", "r²SCAN can give a metal moments that are too large, or that the real one lacks, and can choose the wrong order."], "caution": "Some of these results are doubtful; see the notes after them.", "structure": {"cell": {"a": 3.736, "b": 12.371, "c": 9.72}, "sites": [["Y", "4c", 0, 0.0736, 0.25], ["Y", "8f", 0, 0.3629, 0.0656], ["Pd", "4c", 0, 0.7606, 0.25]], "relaxed_in": "r²SCAN", "before_relaxation": {"source": "a calculated one from the Alexandria database", "space_group": "Cmcm", "cell": {"a": 3.79, "b": 12.314, "c": 9.437}, "sites": [["Y", "4c", 0, 0.0654, 0.25], ["Y", "8f", 0, 0.3649, 0.0616], ["Pd", "4c", 0, 0.7598, 0.25]]}}, "values": {"formation_energy_eV_per_atom": -0.46, "energy_above_hull_meV_per_atom": 22, "cohesive_energy_eV_per_atom": 4.57, "band_gap_eV": 0.0, "states_at_fermi_level_per_eV_per_atom": 0.85, "unenhanced_sommerfeld_coefficient_mJ_per_K2_per_mol_of_atoms": 2.01, "density_g_per_cm3": 5.52, "volume_Å3_per_atom": 28.08, "magnetic_order": "antiferromagnetic", "kind_of_order_is_decided_in_this_method": false, "net_moment_μB_per_formula_unit": 0.0, "dimensions_of_bonding": 3, "is_polar": false, "nearest_neighbours_Å": {"Y–Pd": 2.88}, "neighbours": {"Y1": "2 Pd at 2.97 Å (78° apart) and 10 Y (4 at 3.67, 4 at 3.68 and 2 at 3.74 Å)", "Y2": "3 Pd (2 at 2.88 and 1 at 3.43 Å, the nearest two 81° apart) and 10 Y at 3.58 to 3.74 Å", "Pd": "8 Y (4 at 2.88, 2 at 2.97 and 2 at 3.43 Å)"}, "shortest_distances_of_other_pairs_Å": {"Pd–Pd": 3.74}, "lowest_mixture_of_other_formulas": [{"formula": "Y7Pd3", "space_group": "P6_3mc", "share_of_atoms": 0.833, "formation_energy_eV_per_atom": -0.563, "structure_is_by_analogy": true}, {"formula": "Y", "share_of_atoms": 0.167}], "energy_above_that_mixture_meV_per_atom": 10}, "measured": ["Measured on Y3Pd (Pnma): band gap 0 eV (metallic, no gap)."], "notes_on_the_results": {"notes": ["The crystal lies 22 meV per atom above another structure of this formula, one from the Materials Project in space group Pnma. That structure has a formation energy of −0.481 eV per atom and 28.2 Å³ per atom, and is listed with 16 atoms in its primitive cell. On its own mesh of k-points, that structure's gap is zero in r²SCAN. The Materials Project or the COD lists a sample in that space group.", "The magnetic order is undecided, since the lowest states are too close to rank with confidence."]}, "run_times": {"relaxation_and_ground_state": ["The learned potential PET-MAD, first guess at the structure, which DFT may not use (8 atoms): 16 s on 4 vCPUs (Intel Xeon).", "r²SCAN single point, 11 runs (8 atoms): from 11 s (180 k-points, light settings) to 56 s (180 k-points, spin-polarised, light settings) on 4 vCPUs (Intel Xeon), summing to 5.6 min.", "r²SCAN single point, 18 runs (spin-polarised): from 11 s (8 atoms, 180 k-points, light settings) to 37 s (16 atoms, 96 k-points, light settings) on 16 vCPUs (AMD EPYC), summing to 6.5 min.", "r²SCAN relaxation, 2 runs (spin-polarised, 5 steps): 20 s (8 atoms, 160 k-points) and 26 s (16 atoms, 84 k-points) on 16 vCPUs (AMD EPYC).", "r²SCAN single point with band energies (16 atoms, 216 k-points, bands at 117 k-points, spin-polarised): 39 s on 16 vCPUs (AMD EPYC).", "Together these used 2.5 vCPU-hours."]}}